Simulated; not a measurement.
{"material": "I4/mmm MoSi₂(110) on Fm-3m Co₂FeAl(111)", "family": "joints between two conductors", "design": {"substrate": "Co2FeAl", "film": "MoSi2", "fit": 1}, "method": "One abrupt interface between two stoichiometric slabs in vacuum, at 0 K, with the film strained to the substrate. Indices are on the axes of each space group's standard setting. Each crystal was relaxed beforehand in r²SCAN+rVV10 in VASP. The learned potential PET-MAD ranked its faces and endings, and with D3 chose the arrangement, and but for magnetic metals and some other magnets set the film's thinning and inner displacements and each slab's far face, which DFT holds as they are. r²SCAN+rVV10 in our DFT code (PAW, 480 eV, dipole correction) relaxed up to 6 Å on each side of the interface, and the same atoms of each slab alone, for up to three pairs of endings. The values are those of the pair with the highest work of separation less the cost of its two cuts, which is the potential's less what the bare slabs gain in DFT.", "check_against_measurements": {"summary": "The works were compared with published values for 30 pairs. The 6 pairs of solid elements, whose values rest on estimated surface energies, were 0.27 J/m² off (root mean square), but the 24 of a metal on a carbide, nitride or boride, mostly measured as liquid drops and then raised by 28% (the median by which the solid metals' calculated surface energies exceed their liquids' measured surface tensions), were 1.3 J/m² too high on average, and their differences hardly beat predicting none (1.15 against 1.26 J/m²). The work functions of 41 faces, nearly all of elements, were 0.31 eV off, and 0.11 eV too low on average. Works between other compounds, and the distance, are unchecked. About a fifth of the library was added after this comparison: most of its magnets, ordered alloys and semimetals, every crystal of over 24 atoms, and those with Pr, Nd or a noble gas.", "properties": {"work of separation": {"bar": "missed, with an error in a change of 1.18 J/m², against a bar of 0.45 and 1.44 for predicting no change", "least_change_taken_as_resolved": "1.45 J/m²"}, "contact potential": {"bar": "missed, with an error in a change of 0.41 eV, against a bar of 0.30 and 0.82 for predicting no change", "least_change_taken_as_resolved": "0.45 eV"}}}, "warnings": ["Nothing tests how far the two crystals would react in time, or whether this interface could be grown. Other faces, endings or oxygen contents can give very different values."], "substrate": {"formula": "Co2FeAl", "space_group": "Fm-3m", "lattice_lengths_A": [5.644, 5.644, 5.644], "face": "(111)", "cells_in_the_ending": 1, "outer_planes_before_relaxing": "Co, Fe at 0.8 Å, Co at 1.6 Å, Al at 2.4 Å", "on_the_relaxed_bare_face": "each element's outermost atom lies at a depth of 0.0 Å for Co, 0.8 Å for Fe and 2.4 Å for Al", "bare_work_function_eV": 4.04}, "film": {"formula": "MoSi2", "space_group": "I4/mmm", "lattice_lengths_A": [3.198, 3.198, 7.817], "face": "(110)", "cells_in_the_ending": 1, "outer_planes_before_relaxing": "MoSi₂, MoSi₂ at 2.3 Å", "on_the_relaxed_bare_face": "each element's outermost atom lies at a depth of 0.0 Å for Si and 0.1 Å for Mo", "note": "The lattice lengths are the unstrained crystal's, and the bare levels the strained film's.", "bare_work_function_eV": 4.19}, "fit": "3 cells of MoSi₂(110) on 4 of Co₂FeAl(111), with [3-3-1] along [10-1], in 55.2 Å² and 118 atoms; the film is strained by +2.1% and +1.9% in the plane and −0.5% along its normal", "values": {"work_of_separation_J_per_m2": 4.34, "shortest_distance_across_A": 2.19, "contact_potential_eV": 0.15}, "standard_errors": {"work_of_separation_J_per_m2": 0.2, "contact_potential_eV": 0.11, "shortest_distance_across_A": 0.06}, "definitions": {"work_of_separation_J_per_m2": "The energy to part the interface into two relaxed slabs, with the film still strained.", "shortest_distance_across_A": "The shortest distance between an atom of the substrate and one of the film.", "contact_potential_eV": "The film's work function less the substrate's, on the bare faces that join.", "standard_errors": "Rough allowances for tied endings, a field in a slab, charge in r²SCAN's bands or a semimetal's gap on the k-mesh. They aren't statistical, and leave out the method's own error."}, "search": ["the learned potential PET-MAD, with D3's dispersion, relaxed 30 placings of 3 pairs of endings, and has a work of separation of 4.59 J/m² for this one", "Co₂FeAl ends, before relaxing and in one cell of its face, in Co, Fe at 0.8 Å, Co at 1.6 Å, Al at 2.4 Å", "MoSi₂ ends, before relaxing and in one cell of its face, in MoSi₂, MoSi₂ at 2.3 Å", "the potential has no spin, and was given Ni in place of Co and Cr in place of Fe", "in the search, ferromagnetic Co₂FeAl kept its bulk's structure throughout"], "other_endings": ["in the same DFT with Co₂FeAl ending in Fe, Co at 0.8 Å, Al at 1.6 Å, Co at 2.4 Å, which ranks 0.62 J/m² behind: contact potential −0.07 eV and work of separation 3.94 J/m², with a bare work function of 4.26 eV for Co₂FeAl and Mo–Fe nearest across (its joined cell's furthest atom, of Co, moved 0.37 Å)", "another pair of endings ties with the first, in this ranking or in the potential's alone, so its values could have come first"], "bonding": "shortest distance across 2.19 Å (Si–Co, the film's atom first); contacts within 1.17 times their covalent radii and 0.7 Å of both atoms' shortest: Si–Co 10.9 per nm² at 2.19–2.25 Å, Mo–Co 14.5 per nm² at 2.21–2.93 Å, Mo–Fe 7.3 per nm² at 2.58–3.22 Å, Si–Fe 10.9 per nm² at 2.68–2.81 Å", "structure": {"cell_A": [[7.981, 0.0, 0.0], [-3.991, 6.912, 0.0], [0.0, 0.0, 38.4]], "symbols": "Al Co Fe Co Al Co Fe Co Al Co Fe Co Al Co Fe Co Al Co Fe Co Al Co Fe Co Al Co Fe Co Al Co Fe Co Al Co Fe Co Al Co Fe Co Al Co Fe Co Al Co Fe Co Al Co Fe Co Al Co Fe Co Al Co Fe Co Al Co Fe Co Mo Si Si Mo Si Si Mo Si Si Mo Si Si Mo Si Si Mo Si Si Mo Si Si Mo Si Si Mo Si Si Mo Si Si Mo Si Si Mo Si Si Mo Si Si Mo Si Si Mo Si Si Mo Si Si Mo Si Si Mo Si Si", "substrate_atoms": 64, "positions_from_the_learned_potential_A": [[2.0, 1.15, 6.64], [0.0, 2.3, 7.45], [0.0, 0.0, 8.27], [2.0, 1.15, 9.08], [0.0, 2.3, 9.89], [0.0, 0.0, 10.71], [2.0, 1.15, 11.52], [0.0, 2.3, 12.34], [0.0, 0.0, 13.15], [2.0, 1.15, 13.97], [-0.0, 2.3, 14.78], [0.0, 0.0, 15.6], [2.0, 1.15, 16.41], [-0.0, 2.3, 17.23], [0.0, 0.0, 18.04], [2.0, 1.15, 18.86], [-0.0, 4.61, 6.64], [-2.0, 5.76, 7.45], [-2.0, 3.46, 8.27], [-0.0, 4.61, 9.08], [-2.0, 5.76, 9.89], [-2.0, 3.46, 10.71], [-0.0, 4.61, 11.52], [-2.0, 5.76, 12.34], [-2.0, 3.46, 13.15], [-0.0, 4.61, 13.97], [-2.0, 5.76, 14.78], [-2.0, 3.46, 15.6], [-0.0, 4.61, 16.41], [-2.0, 5.76, 17.23], [-2.0, 3.46, 18.04], [-0.0, 4.61, 18.86], [5.99, 1.15, 6.64], [3.99, 2.3, 7.45], [3.99, 0.0, 8.27], [5.99, 1.15, 9.08], [3.99, 2.3, 9.89], [3.99, 0.0, 10.71], [5.99, 1.15, 11.52], [3.99, 2.3, 12.34], [3.99, 0.0, 13.15], [5.99, 1.15, 13.97], [3.99, 2.3, 14.78], [3.99, 0.0, 15.6], [5.99, 1.15, 16.41], [3.99, 2.3, 17.23], [3.99, 0.0, 18.04], [5.99, 1.15, 18.86], [3.99, 4.61, 6.64], [2.0, 5.76, 7.45], [2.0, 3.46, 8.27], [3.99, 4.61, 9.08], [2.0, 5.76, 9.89], [2.0, 3.46, 10.71], [3.99, 4.61, 11.52], [2.0, 5.76, 12.34], [2.0, 3.46, 13.15], [3.99, 4.61, 13.97], [2.0, 5.76, 14.78], [2.0, 3.46, 15.6], [3.99, 4.61, 16.41], [2.0, 5.76, 17.23], [2.0, 3.46, 18.04], [3.99, 4.61, 18.86], [1.98, 1.15, 31.68], [4.63, 5.74, 31.76], [3.32, 3.47, 31.76], [-0.02, 6.91, 29.51], [2.63, 2.29, 29.55], [1.32, 0.02, 29.56], [1.98, 1.15, 27.31], [4.63, 5.74, 27.31], [3.31, 3.48, 27.31], [-0.02, 6.91, 25.07], [2.62, 2.27, 25.1], [1.33, 0.04, 25.1], [1.98, 1.15, 22.84], [-3.31, 5.81, 22.97], [3.28, 3.41, 22.97], [3.95, 0.02, 20.54], [2.69, 2.35, 20.62], [-2.69, 6.86, 20.62], [1.98, 5.76, 31.68], [0.64, 3.44, 31.76], [-0.67, 1.17, 31.76], [3.97, 4.61, 29.51], [2.63, 6.9, 29.55], [1.32, 4.63, 29.56], [1.98, 5.76, 27.31], [0.64, 3.43, 27.31], [-0.68, 1.18, 27.31], [3.97, 4.61, 25.1], [2.63, 6.9, 25.06], [1.32, 4.63, 25.06], [1.95, 5.78, 22.83], [0.61, 3.43, 22.74], [-0.67, 1.2, 22.74], [3.98, 4.61, 20.98], [2.74, 6.85, 20.56], [1.42, 4.57, 20.56], [5.97, 3.46, 31.68], [4.63, 1.13, 31.76], [-0.67, 5.78, 31.76], [-0.02, 2.3, 29.51], [-1.36, 4.59, 29.55], [5.31, 2.32, 29.56], [5.97, 3.45, 27.31], [4.63, 1.13, 27.31], [-0.68, 5.78, 27.31], [-0.02, 2.3, 25.07], [-1.35, 4.59, 25.07], [5.32, 2.32, 25.07], [5.99, 3.44, 22.85], [4.64, 1.13, 22.78], [-0.66, 5.77, 22.78], [0.01, 2.29, 20.49], [-1.47, 4.62, 20.53], [5.24, 2.41, 20.53]], "relaxed_positions_A": [[2.0, 1.15, 6.64], [0.0, 2.3, 7.45], [0.0, 0.0, 8.27], [2.0, 1.15, 9.08], [0.0, 2.3, 9.89], [0.0, 0.0, 10.71], [2.0, 1.15, 11.52], [0.0, 2.3, 12.34], [0.0, 0.0, 13.15], [2.0, 1.15, 13.98], [0.0, 2.3, 14.8], [-0.0, 0.02, 15.62], [1.99, 1.15, 16.4], [-0.0, 2.31, 17.38], [0.0, 0.01, 18.07], [2.0, 1.15, 18.75], [0.0, 4.61, 6.64], [-2.0, 5.76, 7.45], [-2.0, 3.46, 8.27], [0.0, 4.61, 9.08], [-2.0, 5.76, 9.89], [-2.0, 3.46, 10.71], [0.0, 4.61, 11.52], [-2.0, 5.76, 12.34], [-2.0, 3.46, 13.15], [0.0, 4.6, 13.99], [-1.99, 5.76, 14.8], [-1.98, 3.45, 15.63], [-0.0, 4.61, 16.42], [-2.02, 5.74, 17.29], [-1.97, 3.44, 18.1], [0.02, 4.66, 18.8], [5.99, 1.15, 6.64], [3.99, 2.3, 7.45], [3.99, 0.0, 8.27], [5.99, 1.15, 9.08], [3.99, 2.3, 9.89], [3.99, 0.0, 10.71], [5.99, 1.15, 11.52], [3.99, 2.3, 12.34], [3.99, 0.0, 13.15], [5.99, 1.15, 13.99], [3.99, 2.3, 14.8], [3.99, -0.0, 15.57], [5.99, 1.16, 16.42], [3.99, 2.33, 17.29], [3.99, 0.0, 17.95], [5.95, 1.11, 18.8], [3.99, 4.61, 6.64], [2.0, 5.76, 7.45], [2.0, 3.46, 8.27], [3.99, 4.61, 9.08], [2.0, 5.76, 9.89], [2.0, 3.46, 10.71], [3.99, 4.61, 11.52], [2.0, 5.76, 12.34], [2.0, 3.46, 13.15], [3.99, 4.61, 13.93], [1.99, 5.76, 14.8], [1.98, 3.45, 15.62], [3.99, 4.61, 16.24], [2.02, 5.75, 17.3], [1.99, 3.45, 18.07], [3.99, 4.61, 18.5], [2.03, 1.13, 31.59], [4.68, 5.72, 31.67], [3.37, 3.45, 31.67], [0.03, 6.89, 29.42], [2.68, 2.27, 29.46], [1.37, -0.0, 29.46], [2.02, 1.13, 27.21], [4.68, 5.72, 27.21], [3.36, 3.46, 27.22], [0.02, 6.9, 24.97], [2.67, 2.26, 24.99], [1.37, 0.0, 24.99], [2.0, 1.14, 22.75], [-3.3, 5.76, 22.81], [3.33, 3.43, 22.81], [3.96, 0.02, 20.53], [2.74, 2.3, 20.52], [-2.62, 6.84, 20.52], [2.03, 5.74, 31.59], [0.69, 3.42, 31.67], [-0.62, 1.15, 31.67], [4.02, 4.59, 29.42], [2.68, 6.88, 29.46], [1.37, 4.61, 29.46], [2.02, 5.74, 27.21], [0.69, 3.42, 27.21], [-0.63, 1.16, 27.22], [4.03, 4.59, 24.99], [2.68, 6.89, 24.95], [1.36, 4.6, 24.95], [2.02, 5.75, 22.73], [0.68, 3.41, 22.63], [-0.62, 1.16, 22.63], [4.01, 4.59, 20.72], [2.75, 6.81, 20.45], [1.46, 4.58, 20.45], [6.02, 3.44, 31.59], [4.68, 1.11, 31.67], [-0.62, 5.76, 31.67], [0.03, 2.28, 29.42], [-1.31, 4.57, 29.46], [5.36, 2.3, 29.46], [6.01, 3.44, 27.21], [4.68, 1.11, 27.21], [-0.63, 5.77, 27.22], [0.03, 2.29, 24.97], [-1.3, 4.57, 24.96], [5.36, 2.29, 24.96], [6.05, 3.42, 22.71], [4.69, 1.12, 22.69], [-0.62, 5.75, 22.69], [0.06, 2.26, 20.31], [-1.44, 4.65, 20.44], [5.23, 2.37, 20.45]], "largest_force_eV_per_A": 0.032}, "run_times": ["structure search with the learned potential PET-MAD and D3 (118 atoms): 263 s on 16 vCPUs (AMD EPYC).", "r²SCAN+rVV10 relaxation of a slab in our DFT code, 5 runs (54 to 118 atoms): 36 to 1,162 s each on 16 vCPUs (AMD EPYC, Intel Xeon).", "r²SCAN+rVV10 single point of a slab in our DFT code, 2 runs (118 atoms): 366 to 1,076 s each on 60 vCPUs (AMD EPYC, Intel Xeon).", "r²SCAN+rVV10 single point of a slab in our DFT code, 3 runs (54 to 64 atoms): 65 to 578 s each on 16 vCPUs (AMD EPYC)."]}